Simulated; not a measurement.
{"formula": "Bi4Te5S", "space_group": "Cm", "property": "lattice thermal conductivity", "of": {"temperature_K": 600}, "method": {"name": "the phonons' Boltzmann equation with three-phonon, four-phonon and isotope scattering, and wave-like tunnelling between branches, on forces from r²SCAN+rVV10", "program": "The DFT code, phono3py 4.13 and FourPhonon 1.3, with our own scripts for the force constants", "known_error": "In our tests near 300 K, some in PBEsol, crystals that were too anharmonic for this method or had imaginary modes came out at 0.3 to 4 times the measured value."}, "notes": ["Te and S are ordered here on sites with like surroundings, over which a real sample may mix them at random. The conductivity is the ordered model's. Scattering by disorder is left out, so the disordered alloy's may be several times lower, above all where it mixes unlike masses.", "An element's sites are numbered in the order in which the structure lists them.", "Wavevectors q are in the reciprocal axes of the conventional cell.", "The vibrations are calculated without spin–orbit coupling, which can shift them with such heavy atoms.", "The remaining notes are on the crystal's structure and ground state.", "Without spin–orbit coupling, the gap in r²SCAN+rVV10 of a compound of Pb, Bi or Po can be far wider than the real one, as it is in PbTe and Bi₂Te₃.", "With spin–orbit coupling a gap in r²SCAN+rVV10 is usually too narrow, so it needn't be nearer the real one than the gap without."], "caution": "Some of these results are doubtful; see the notes after them.", "values": {"conductivity_W_per_m_K": null}, "structure": {"cell": {"a": 20.866, "b": 4.335, "c": 7.49, "beta": 97.09}, "sites": [["Bi", "2a", 0, 0, 0], ["Bi", "2a", 0.2017, 0, 0.4103], ["Bi", "2a", 0.4974, 0, 0.5204], ["Bi", "2a", 0.6968, 0, 0.9108], ["Te", "2a", 0.0997, 0, 0.7068], ["Te", "2a", 0.2827, 0, 0.0997], ["Te", "2a", 0.5962, 0, 0.21], ["Te", "2a", 0.7838, 0, 0.6107], ["Te", "2a", 0.9161, 0, 0.3146], ["S", "2a", 0.4359, 0, 0.8204]], "relaxed_in": "r²SCAN+rVV10", "starting_structure": "a calculated one, made by putting other elements into a structure from the Materials Project or the Crystallography Open Database and relaxing it with the learned potential PET-OMat"}, "ground_state": {"method": "r²SCAN+rVV10", "program": "dft", "energy_above_hull_meV_per_atom": 28, "magnetic_order": "none"}, "notes_on_the_results": {"notes": ["The conductivity isn't settled, since at 600 K the calculated widths of its phonons are on average 8.4% of their frequencies, and we trust this perturbation theory only up to 8%. The fitted force constants give no imaginary phonon.", "Much of the heat would pass by tunnelling between modes, which this method overestimates in a crystal of weakly bound layers, chains or molecules. The solution itself came to 0.59 W/(m K), as a mean over directions. That and the figures below may be far off, and count as no values. In our tests, crystals that were too anharmonic mostly came out at 0.4 to 0.9 times their measured conductivities, but CuI at 4 times. The force constants were fitted to the forces in 142 randomly displaced supercells, with Born charges found by perturbation theory with r²SCAN.", "By direction, the solution came to 0.29 W/(m K) along a, 0.77 along b and 0.73 along c, and its principal values are 0.28, 0.73 and 0.77. The lowest lies 4° from the normal to b and c. The lowest isn't settled, since much of it is tunnelling between modes, which this method overestimates across weakly bound layers or chains.", "The heat capacity is 1.23 MJ/(m³ K). In displacements as large as classical thermal motion's, the cubic forces are 30% of the harmonic ones. The strongest bonds set that figure, which says little of a loosely held atom. Over all the modes, most of which carry little heat, the phonons' widths are on average 8.4% of their frequencies. Four-phonon collisions make 16% of the scattering of those that carry the heat.", "Half of the heat is carried by phonons below 20 cm⁻¹, and nine tenths below 63, in a spectrum that reaches 215. Half is carried by free paths of over 14 nm, in modes that hold 0.69% of the heat capacity. Half is carried by phonons that are faster than 1.3 km/s, and half by those that live longer than 9.6 ps. These medians follow whichever modes still carry the heat, so more scattering can raise them.", "By frequency, in steps of 10 cm⁻¹ from zero, the shares of the heat are 16, 33, 24, 8, 5, 3, 2, 1, 2 and 2%, with 4% above 100. By branch, counted from the lowest at each wavevector, the first 6 carry 33, 21, 24, 3, 2 and 2%, and the other 24 together 15%.", "These are the 8 modes with the largest shares of the heat on this mesh of 918 wavevectors, each with its number of equivalent wavevectors, its frequency, speed and lifetime, and their joint share: branch 3 at q = (0, 0, 1/9), ×2, 14 cm⁻¹, 2.9 km/s, 38 ps, 3.8%; branch 3 at q = (0, 1/17, 0), ×2, 14 cm⁻¹, 2.9 km/s, 31 ps, 2.6%; branch 1 at q = (1/3, 1/17, 0), ×4, 8 cm⁻¹, 1.8 km/s, 33 ps, 2.1%; branch 3 at q = (1/3, 0, 0), ×2, 11 cm⁻¹, 1.7 km/s, 53 ps, 2.0%; branch 1 at q = (0, 1/17, 1/9), ×4, 9 cm⁻¹, 1.5 km/s, 45 ps, 1.9%; branch 3 at q = (1/3, 1/17, 0), ×4, 18 cm⁻¹, 2.5 km/s, 14 ps, 1.7%; branch 2 at q = (1/3, 1/17, 0), ×4, 11 cm⁻¹, 1.6 km/s, 33 ps, 1.7%; branch 1 at q = (0, 1/17, 0), ×2, 5 cm⁻¹, 1.1 km/s, 130 ps, 1.6%. The modes nearest Γ also stand for the longer waves that the mesh misses, so their shares, and those of the lowest frequencies, depend on the mesh. The four-phonon rates are sampled at random, so the lifetime and share of a mode that is scattered mostly that way can be far off.", "It would be 16% higher without four-phonon scattering, the same with one isotope of each element, and the same by relaxation times, which treat every collision as resisting the flow. Tunnelling between modes gives 28% of it, or 0.17 W/(m K), which is left out of the shares of the heat above. Our own correction for the longest sound waves, which phono3py's mesh samples poorly, gives 10% of the conductivity. In grains of 100 nm, whose walls scatter every phonon, it is 0.50 W/(m K), or 85% as much. That includes 0.17 W/(m K) of tunnelling, which was calculated again with the walls' scattering added to the modes' widths. Of the heat in those grains, tunnelling aside, half is carried below 23 cm⁻¹ and nine tenths below 78, and the lowest three branches carry 72%. Tunnelling isn't calculated again for the mean values without four-phonon scattering and with one isotope of each element, but is held at 0.17 W/(m K).", "By the fitted force constants, the lowest optical mode at Γ is 31 cm⁻¹, moving the atoms mostly along a, with 79% of its kinetic energy on Bi (26% on Bi2 and 19% on Bi4) and 21% on Te; and the lowest mode of the waves that double the cell, at the zone-boundary point q = (1, 0, 0), is 15 cm⁻¹, with 68% of its kinetic energy on Bi (21% on Bi1 and 19% on Bi2) and 30% on Te. Under 40 cm⁻¹ the fit can be off by tens of cm⁻¹, and can hide a weak instability. A mode can be low because its atoms are heavy, so these shares needn't show which atom is held most loosely.", "At 600 K its phonons are strongly damped. Heat then also shifts their frequencies, which is left out, and can change the value by a third or more.", "A separate calculation of its harmonic spectrum, by frozen waves, found no imaginary mode at its own wavevectors."]}, "run_times": {"this_property": ["Drawing of randomly displaced supercells: 1 s on 4 vCPUs (AMD EPYC).", "r²SCAN+rVV10 single point, 146 runs: from 8 s (30 atoms, 2×2×2 k-mesh) to 51 s (50 atoms, 18 k-points) on 16 vCPUs, summing to 44 min.", "r²SCAN DFPT permittivity and Born charges with their ground state (10 atoms, 135 k-points, further k-points of its own for the field's response): 10 min on 4 vCPUs (Intel Xeon 6975P-C).", "phono3py and FourPhonon, phonon Boltzmann transport with three-phonon scattering and randomly sampled four-phonon processes, after a fit of force constants to given forces (10 atoms, 918 three-phonon q-points): 5.8 min on 16 vCPUs (Intel Xeon).", "Together these used 14 vCPU-hours."]}}